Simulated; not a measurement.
{"material": "amorphous Y₀.₈Si₀.₂O₁.₃₇N₀.₁₅ on GaN", "family": "amorphous insulators on GaN and silicon carbide", "design": {"channel": "GaN", "host": "Y", "guest": "Si", "share": 0.2, "nitrogen": 0.1}, "what": "one periodic stack of amorphous Y₀.₈Si₀.₂O₁.₃₇N₀.₁₅ and GaN(0001), with two interfaces", "formula": "Ga120Y36H18N128O69Si9", "method": "Quenched from the melt with the learned potential PET-MAD, and partly relaxed in r²SCAN with the channel's inner planes held. The barriers use this stack's line-up, HSE06 edges for the channel, and dielectric-dependent PBE0 edges for the vibrating glass. The channel is two mirrored halves, whose backs are capped with hydrogen and face each other across a gap.", "check_against_measurements": {"summary": "Barriers for holes were compared with 18 photoemission values from three groups, mostly of simple oxides on GaN. A change of insulator within one group's values was 0.63 eV off, against 1.03 eV for predicting no change, but among the metal oxides alone it was hardly better than predicting no change. Barriers for electrons failed the same check (1.6 eV off, no better than no change), and oxynitrides, the interface's own dipole and the other properties are unchecked.", "properties": {"barrier for holes": {"bar": "missed, with an error in a change of 0.63 eV, where 0.5 was allowed and predicting no change gives 1.03", "least_change_taken_as_resolved": "0.65 eV"}}, "failed": {"barrier for electrons": "an error in a change of 1.63 eV, against a bar of 0.50 and 1.60 for predicting no change"}}, "known_limit": "Against 12 measured cases on GaN and SiC, ten of this method's conduction edges were within about 0.8 eV, as often high as low. MgO's was about 3 eV too low, and that of an oxide of Al and Ti 1.5 eV too high. So a change in the barrier for electrons between insulators was no better than predicting none.", "caveats": ["By our own rule, a cell is partly crystallised if its cations' strongest Bragg peak is over half a perfect crystal's. Glassy ones have 0.15 to 0.4 of it, and some lie between.", "The hybrid's gaps of these glasses can miss those of real films by about 2 eV either way. Silica's is 9.9 eV against a measured 8.9 (Afanas'ev and Stesmans, 2000), and MgO's barriers on GaN are 2.3 eV for holes and 0.1 for electrons, against a measured 1.2 and 2.8 (Supardan and colleagues, 2019)."], "quench_ps": 13.8, "partly_crystallised": false, "strongest_bragg_peak_of_the_cations": 0.235, "barriers_ev": {"electrons": 2.153, "holes": -0.064}, "r2scan_gap_at_one_k_point_ev": 1.441, "largest_force_left_ev_angstrom": 0.031, "structure_from_learned_potential": {"lattice_angstrom": [[9.567, 5.524, 0.0], [-9.567, 5.524, 0.0], [0.0, 0.0, 47.218]], "sites_fractional": [["Ga", 0.9954, 0.5024, 0.5954], ["Ga", 0.1746, 0.8291, 0.5931], ["Ga", 0.992, 0.9897, 0.5944], ["Ga", 0.1637, 0.3295, 0.5846], ["Ga", 0.3263, 0.6552, 0.5975], ["Ga", 0.3205, 0.1653, 0.5959], ["Ga", 0.5063, 0.4947, 0.5988], ["Ga", 0.6581, 0.8357, 0.5943], ["Ga", 0.4988, 0.0094, 0.6003], ["Ga", 0.6667, 0.3321, 0.5944], ["Ga", 0.834, 0.6709, 0.5838], ["Ga", 0.8459, 0.1659, 0.5959], ["N", 0.1656, 0.6587, 0.5807], ["N", 0.3341, 0.0043, 0.5816], ["N", 0.1535, 0.1568, 0.5784], ["N", 0.3394, 0.4964, 0.5816], ["N", 0.4874, 0.8322, 0.5832], ["N", 0.4972, 0.3287, 0.5815], ["N", 0.6631, 0.6682, 0.5808], ["N", 0.829, 0.994, 0.5801], ["N", 0.6733, 0.1658, 0.5829], ["N", 0.831, 0.5001, 0.5794], ["N", 0.0075, 0.8321, 0.5789], ["N", 0.9998, 0.3401, 0.5794], ["Ga", 0.1668, 0.6652, 0.5395], ["Ga", 0.3353, 0.0016, 0.5402], ["Ga", 0.1659, 0.1634, 0.5376], ["Ga", 0.337, 0.5027, 0.5391], ["Ga", 0.497, 0.8343, 0.5409], ["Ga", 0.4993, 0.3327, 0.5402], ["Ga", 0.663, 0.6669, 0.5386], ["Ga", 0.8329, 0.9995, 0.5393], ["Ga", 0.6666, 0.165, 0.5408], ["Ga", 0.833, 0.4973, 0.5379], ["Ga", 0.0038, 0.836, 0.5376], ["Ga", 0.9972, 0.3338, 0.5381], ["N", 0.0, 0.5, 0.5257], ["N", 0.1667, 0.8333, 0.5257], ["N", 0.0, 0.0, 0.5257], ["N", 0.1667, 0.3333, 0.5257], ["N", 0.3333, 0.6667, 0.5257], ["N", 0.3333, 0.1667, 0.5257], ["N", 0.5, 0.5, 0.5257], ["N", 0.6667, 0.8333, 0.5257], ["N", 0.5, 0.0, 0.5257], ["N", 0.6667, 0.3333, 0.5257], ["N", 0.8333, 0.6667, 0.5257], ["N", 0.8333, 0.1667, 0.5257], ["Ga", 0.0, 0.5, 0.4842], ["Ga", 0.1667, 0.8333, 0.4842], ["Ga", 0.0, 0.0, 0.4842], ["Ga", 0.1667, 0.3333, 0.4842], ["Ga", 0.3333, 0.6667, 0.4842], ["Ga", 0.3333, 0.1667, 0.4842], ["Ga", 0.5, 0.5, 0.4842], ["Ga", 0.6667, 0.8333, 0.4842], ["Ga", 0.5, 0.0, 0.4842], ["Ga", 0.6667, 0.3333, 0.4842], ["Ga", 0.8333, 0.6667, 0.4842], ["Ga", 0.8333, 0.1667, 0.4842], ["N", 0.1667, 0.6667, 0.4706], ["N", 0.3333, 1.0, 0.4706], ["N", 0.1667, 0.1667, 0.4706], ["N", 0.3333, 0.5, 0.4706], ["N", 0.5, 0.8333, 0.4706], ["N", 0.5, 0.3333, 0.4706], ["N", 0.6667, 0.6667, 0.4706], ["N", 0.8333, 1.0, 0.4706], ["N", 0.6667, 0.1667, 0.4706], ["N", 0.8333, 0.5, 0.4706], ["N", 0.0, 0.8333, 0.4706], ["N", 1.0, 0.3333, 0.4706], ["Ga", 0.1667, 0.6667, 0.4292], ["Ga", 0.3333, 1.0, 0.4292], ["Ga", 0.1667, 0.1667, 0.4292], ["Ga", 0.3333, 0.5, 0.4292], ["Ga", 0.5, 0.8333, 0.4292], ["Ga", 0.5, 0.3333, 0.4292], ["Ga", 0.6667, 0.6667, 0.4292], ["Ga", 0.8333, 1.0, 0.4292], ["Ga", 0.6667, 0.1667, 0.4292], ["Ga", 0.8333, 0.5, 0.4292], ["Ga", 0.0, 0.8333, 0.4292], ["Ga", 1.0, 0.3333, 0.4292], ["N", 0.0, 0.5, 0.4156], ["N", 0.1667, 0.8333, 0.4156], ["N", 0.0, 0.0, 0.4156], ["N", 0.1667, 0.3333, 0.4156], ["N", 0.3333, 0.6667, 0.4156], ["N", 0.3333, 0.1667, 0.4156], ["N", 0.5, 0.5, 0.4156], ["N", 0.6667, 0.8333, 0.4156], ["N", 0.5, 0.0, 0.4156], ["N", 0.6667, 0.3333, 0.4156], ["N", 0.8333, 0.6667, 0.4156], ["N", 0.8333, 0.1667, 0.4156], ["Ga", 0.0, 0.5, 0.3742], ["Ga", 0.1667, 0.8333, 0.3742], ["Ga", 0.0, 0.0, 0.3742], ["Ga", 0.1667, 0.3333, 0.3742], ["Ga", 0.3333, 0.6667, 0.3742], ["Ga", 0.3333, 0.1667, 0.3742], ["Ga", 0.5, 0.5, 0.3742], ["Ga", 0.6667, 0.8333, 0.3742], ["Ga", 0.5, 0.0, 0.3742], ["Ga", 0.6667, 0.3333, 0.3742], ["Ga", 0.8333, 0.6667, 0.3742], ["Ga", 0.8333, 0.1667, 0.3742], ["N", 0.1667, 0.6667, 0.3606], ["N", 0.3333, 1.0, 0.3606], ["N", 0.1667, 0.1667, 0.3606], ["N", 0.3333, 0.5, 0.3606], ["N", 0.5, 0.8333, 0.3606], ["N", 0.5, 0.3333, 0.3606], ["N", 0.6667, 0.6667, 0.3606], ["N", 0.8333, 1.0, 0.3606], ["N", 0.6667, 0.1667, 0.3606], ["N", 0.8333, 0.5, 0.3606], ["N", 0.0, 0.8333, 0.3606], ["N", 1.0, 0.3333, 0.3606], ["H", 0.3333, 1.0, 0.339], ["H", 0.1667, 0.1667, 0.339], ["H", 0.3333, 0.5, 0.339], ["H", 0.5, 0.8333, 0.339], ["H", 0.6667, 0.6667, 0.339], ["H", 0.6667, 0.1667, 0.339], ["H", 0.8333, 0.5, 0.339], ["H", 0.0, 0.8333, 0.339], ["H", 1.0, 0.3333, 0.339], ["Ga", 0.0051, 0.505, 0.9986], ["Ga", 0.1641, 0.8384, 0.0007], ["Ga", 0.9971, 0.0007, 0.0019], ["Ga", 0.1613, 0.3307, 0.0011], ["Ga", 0.3338, 0.6675, 0.0084], ["Ga", 0.3321, 0.1697, 0.9981], ["Ga", 0.5067, 0.5047, 0.9998], ["Ga", 0.6658, 0.8339, 0.0005], ["Ga", 0.4983, 0.0022, 0.9987], ["Ga", 0.6683, 0.3347, 0.9978], ["Ga", 0.8348, 0.667, 0.0001], ["Ga", 0.8318, 0.1667, 0.9994], ["N", 0.1685, 0.672, 0.0143], ["N", 0.3336, 0.0045, 0.013], ["N", 0.1672, 0.1677, 0.014], ["N", 0.332, 0.4979, 0.0131], ["N", 0.4994, 0.8362, 0.0141], ["N", 0.5003, 0.3342, 0.0125], ["N", 0.6685, 0.6694, 0.0143], ["N", 0.8308, 0.0013, 0.0142], ["N", 0.6665, 0.1669, 0.0127], ["N", 0.8356, 0.4996, 0.0131], ["N", 0.9979, 0.8353, 0.0144], ["N", 0.9976, 0.335, 0.0133], ["Ga", 0.1645, 0.6671, 0.0561], ["Ga", 0.3339, 0.0013, 0.0545], ["Ga", 0.1675, 0.1663, 0.0552], ["Ga", 0.3335, 0.4976, 0.0558], ["Ga", 0.5023, 0.8363, 0.056], ["Ga", 0.5004, 0.3327, 0.0542], ["Ga", 0.6675, 0.6671, 0.0551], ["Ga", 0.8332, 0.0006, 0.0552], ["Ga", 0.6671, 0.1674, 0.0543], ["Ga", 0.8331, 0.4994, 0.0544], ["Ga", 0.9991, 0.8332, 0.0554], ["Ga", 0.9989, 0.3335, 0.0548], ["N", 0.0, 0.5, 0.0686], ["N", 0.1667, 0.8333, 0.0686], ["N", 0.0, 0.0, 0.0686], ["N", 0.1667, 0.3333, 0.0686], ["N", 0.3333, 0.6667, 0.0686], ["N", 0.3333, 0.1667, 0.0686], ["N", 0.5, 0.5, 0.0686], ["N", 0.6667, 0.8333, 0.0686], ["N", 0.5, 0.0, 0.0686], ["N", 0.6667, 0.3333, 0.0686], ["N", 0.8333, 0.6667, 0.0686], ["N", 0.8333, 0.1667, 0.0686], ["Ga", 0.0, 0.5, 0.11], ["Ga", 0.1667, 0.8333, 0.11], ["Ga", 0.0, 0.0, 0.11], ["Ga", 0.1667, 0.3333, 0.11], ["Ga", 0.3333, 0.6667, 0.11], ["Ga", 0.3333, 0.1667, 0.11], ["Ga", 0.5, 0.5, 0.11], ["Ga", 0.6667, 0.8333, 0.11], ["Ga", 0.5, 0.0, 0.11], ["Ga", 0.6667, 0.3333, 0.11], ["Ga", 0.8333, 0.6667, 0.11], ["Ga", 0.8333, 0.1667, 0.11], ["N", 0.1667, 0.6667, 0.1236], ["N", 0.3333, 1.0, 0.1236], ["N", 0.1667, 0.1667, 0.1236], ["N", 0.3333, 0.5, 0.1236], ["N", 0.5, 0.8333, 0.1236], ["N", 0.5, 0.3333, 0.1236], ["N", 0.6667, 0.6667, 0.1236], ["N", 0.8333, 1.0, 0.1236], ["N", 0.6667, 0.1667, 0.1236], ["N", 0.8333, 0.5, 0.1236], ["N", 0.0, 0.8333, 0.1236], ["N", 1.0, 0.3333, 0.1236], ["Ga", 0.1667, 0.6667, 0.165], ["Ga", 0.3333, 1.0, 0.165], ["Ga", 0.1667, 0.1667, 0.165], ["Ga", 0.3333, 0.5, 0.165], ["Ga", 0.5, 0.8333, 0.165], ["Ga", 0.5, 0.3333, 0.165], ["Ga", 0.6667, 0.6667, 0.165], ["Ga", 0.8333, 1.0, 0.165], ["Ga", 0.6667, 0.1667, 0.165], ["Ga", 0.8333, 0.5, 0.165], ["Ga", 0.0, 0.8333, 0.165], ["Ga", 1.0, 0.3333, 0.165], ["N", 0.0, 0.5, 0.1786], ["N", 0.1667, 0.8333, 0.1786], ["N", 0.0, 0.0, 0.1786], ["N", 0.1667, 0.3333, 0.1786], ["N", 0.3333, 0.6667, 0.1786], ["N", 0.3333, 0.1667, 0.1786], ["N", 0.5, 0.5, 0.1786], ["N", 0.6667, 0.8333, 0.1786], ["N", 0.5, 0.0, 0.1786], ["N", 0.6667, 0.3333, 0.1786], ["N", 0.8333, 0.6667, 0.1786], ["N", 0.8333, 0.1667, 0.1786], ["Ga", 0.0, 0.5, 0.22], ["Ga", 0.1667, 0.8333, 0.22], ["Ga", 0.0, 0.0, 0.22], ["Ga", 0.1667, 0.3333, 0.22], ["Ga", 0.3333, 0.6667, 0.22], ["Ga", 0.3333, 0.1667, 0.22], ["Ga", 0.5, 0.5, 0.22], ["Ga", 0.6667, 0.8333, 0.22], ["Ga", 0.5, 0.0, 0.22], ["Ga", 0.6667, 0.3333, 0.22], ["Ga", 0.8333, 0.6667, 0.22], ["Ga", 0.8333, 0.1667, 0.22], ["N", 0.1667, 0.6667, 0.2336], ["N", 0.3333, 1.0, 0.2336], ["N", 0.1667, 0.1667, 0.2336], ["N", 0.3333, 0.5, 0.2336], ["N", 0.5, 0.8333, 0.2336], ["N", 0.5, 0.3333, 0.2336], ["N", 0.6667, 0.6667, 0.2336], ["N", 0.8333, 1.0, 0.2336], ["N", 0.6667, 0.1667, 0.2336], ["N", 0.8333, 0.5, 0.2336], ["N", 0.0, 0.8333, 0.2336], ["N", 1.0, 0.3333, 0.2336], ["H", 0.3333, 1.0, 0.2552], ["H", 0.1667, 0.1667, 0.2552], ["H", 0.3333, 0.5, 0.2552], ["H", 0.5, 0.8333, 0.2552], ["H", 0.6667, 0.6667, 0.2552], ["H", 0.6667, 0.1667, 0.2552], ["H", 0.8333, 0.5, 0.2552], ["H", 0.0, 0.8333, 0.2552], ["H", 1.0, 0.3333, 0.2552], ["N", 0.2702, 0.1817, 0.6332], ["Y", 0.8263, 0.9688, 0.6575], ["O", 0.8536, 0.3401, 0.9055], ["O", 0.0973, 0.3374, 0.7478], ["O", 0.366, 0.2437, 0.7849], ["O", 0.5506, 0.9429, 0.8428], ["O", 0.6098, 0.9326, 0.7921], ["O", 0.7421, 0.7511, 0.6772], ["O", 0.5112, 0.816, 0.7371], ["O", 0.2994, 0.9567, 0.9146], ["O", 0.0188, 0.7492, 0.6797], ["O", 0.5146, 0.6014, 0.9042], ["O", 0.2517, 0.6282, 0.738], ["Y", 0.6475, 0.9822, 0.9317], ["Y", 0.9649, 0.7255, 0.8722], ["Y", 0.0721, 0.2217, 0.8292], ["O", 0.2384, 0.4464, 0.8172], ["O", 0.2947, 0.5935, 0.6361], ["Y", 0.8685, 0.7324, 0.713], ["O", 0.9968, 0.6824, 0.8152], ["O", 0.1001, 0.0503, 0.8149], ["Y", 0.2229, 0.7299, 0.9356], ["O", 0.6727, 0.3675, 0.8556], ["O", 0.7561, 0.0885, 0.6864], ["Y", 0.5005, 0.2537, 0.8243], ["Y", 0.2091, 0.9141, 0.8158], ["Y", 0.6962, 0.3419, 0.7262], ["Y", 0.6052, 0.4926, 0.8765], ["Y", 0.5038, 0.0298, 0.6854], ["O", 0.3635, 0.0691, 0.8471], ["O", 0.8673, 0.9945, 0.7361], ["Y", 0.6852, 0.0221, 0.7495], ["Si", 0.9274, 0.0156, 0.8925], ["O", 0.0593, 0.6259, 0.9052], ["Si", 0.5593, 0.0214, 0.8124], ["O", 0.6335, 0.2554, 0.6842], ["O", 0.539, 0.0933, 0.7326], ["Y", 0.0965, 0.6703, 0.7648], ["O", 0.8929, 0.0478, 0.8602], ["Y", 0.4797, 0.2839, 0.6558], ["N", 0.9248, 0.1842, 0.6325], ["Y", 0.0042, 0.0064, 0.773], ["O", 0.8522, 0.1535, 0.9591], ["Si", 0.9995, 0.1645, 0.9482], ["O", 0.5024, 0.6606, 0.8235], ["O", 0.5006, 0.3435, 0.7393], ["Y", 0.4249, 0.7034, 0.7821], ["Y", 0.3869, 0.9286, 0.8747], ["O", 0.673, 0.3281, 0.959], ["Y", 0.128, 0.579, 0.8288], ["N", 0.26, 0.7336, 0.7969], ["Y", 0.7527, 0.2333, 0.8653], ["Y", 0.9561, 0.1992, 0.7131], ["O", 0.0069, 0.4574, 0.7863], ["Y", 0.8037, 0.6428, 0.7995], ["O", 0.5008, 0.0016, 0.9601], ["O", 0.6528, 0.8353, 0.9623], ["O", 0.9986, 0.0256, 0.9623], ["O", 0.0409, 0.3799, 0.68], ["Si", 0.9679, 0.3159, 0.7691], ["O", 0.0451, 0.5397, 0.961], ["O", 0.3041, 0.3201, 0.6877], ["O", 0.9552, 0.187, 0.7902], ["Y", 0.7905, 0.5941, 0.6528], ["Y", 0.8598, 0.499, 0.935], ["O", 0.4365, 0.0363, 0.7952], ["Si", 0.3727, 0.5207, 0.8387], ["O", 0.416, 0.6007, 0.7023], ["O", 0.62, 0.4377, 0.7909], ["N", 0.5494, 0.5093, 0.6381], ["O", 0.7898, 0.6085, 0.9045], ["O", 0.6376, 0.8471, 0.633], ["Y", 0.3531, 0.0883, 0.7506], ["O", 0.066, 0.0972, 0.6819], ["O", 0.4383, 0.5088, 0.7669], ["Y", 0.3013, 0.418, 0.7303], ["O", 0.7686, 0.6943, 0.8476], ["Y", 0.1456, 0.9916, 0.9334], ["O", 0.8332, 0.6609, 0.9618], ["O", 0.1508, 0.8425, 0.9624], ["O", 0.4317, 0.7914, 0.9077], ["O", 0.5034, 0.0619, 0.638], ["Y", 0.1503, 0.9561, 0.6542], ["Si", 0.2231, 0.1546, 0.6989], ["Y", 0.7127, 0.8524, 0.8327], ["O", 0.8126, 0.8417, 0.794], ["O", 0.9681, 0.5139, 0.6345], ["O", 0.3538, 0.7902, 0.6898], ["O", 0.7694, 0.5238, 0.6952], ["Si", 0.3826, 0.7156, 0.7167], ["O", 0.194, 0.8117, 0.6317], ["Si", 0.4846, 0.3915, 0.7714], ["O", 0.9906, 0.353, 0.8533], ["Y", 0.3504, 0.3845, 0.9349], ["O", 0.1771, 0.7809, 0.8557], ["O", 0.4274, 0.4105, 0.8451], ["Y", 0.0659, 0.4161, 0.8964], ["Y", 0.1467, 0.6428, 0.6622], ["O", 0.5921, 0.0923, 0.8988], ["O", 0.6921, 0.3654, 0.6329], ["O", 0.6716, 0.1831, 0.8189], ["Y", 0.1501, 0.2975, 0.6509], ["O", 0.7778, 0.9116, 0.9083], ["N", 0.3046, 0.5683, 0.8669], ["Y", 0.5003, 0.174, 0.9309], ["O", 0.3213, 0.1773, 0.958], ["O", 0.1374, 0.303, 0.9617], ["Si", 0.3873, 0.632, 0.8981], ["O", 0.5119, 0.5237, 0.9615], ["Y", 0.6978, 0.7007, 0.9358], ["Y", 0.5133, 0.6609, 0.6595], ["O", 0.1494, 0.9095, 0.7657], ["N", 0.8339, 0.2591, 0.7452], ["O", 0.8776, 0.6389, 0.7531], ["N", 0.0315, 0.168, 0.9127], ["O", 0.269, 0.5384, 0.9229], ["O", 0.1935, 0.1635, 0.7326], ["N", 0.3111, 0.0721, 0.6916], ["Y", 0.8242, 0.2906, 0.6569], ["O", 0.9558, 0.9108, 0.6306], ["O", 0.0122, 0.9266, 0.8927], ["O", 0.4695, 0.3266, 0.9082]]}, "structure_after_r2scan": {"lattice_angstrom": [[9.567, 5.524, 0.0], [-9.567, 5.524, 0.0], [0.0, 0.0, 47.218]], "sites_fractional": [["Ga", 0.9964, 0.5026, 0.5955], ["Ga", 0.1756, 0.8285, 0.5933], ["Ga", 0.9938, 0.9899, 0.5946], ["Ga", 0.163, 0.3288, 0.5854], ["Ga", 0.3278, 0.6548, 0.5975], ["Ga", 0.3218, 0.1654, 0.5959], ["Ga", 0.508, 0.4945, 0.599], ["Ga", 0.6593, 0.8353, 0.5945], ["Ga", 0.4992, 0.009, 0.6006], ["Ga", 0.6687, 0.3323, 0.5948], ["Ga", 0.8346, 0.6714, 0.5849], ["Ga", 0.8475, 0.1653, 0.5961], ["N", 0.1669, 0.6585, 0.5807], ["N", 0.335, 0.0036, 0.5816], ["N", 0.1545, 0.1574, 0.5785], ["N", 0.3391, 0.4951, 0.5816], ["N", 0.4888, 0.8321, 0.5832], ["N", 0.4992, 0.3286, 0.5815], ["N", 0.664, 0.6684, 0.5808], ["N", 0.8303, 0.9934, 0.5802], ["N", 0.6741, 0.1655, 0.583], ["N", 0.8323, 0.5011, 0.5797], ["N", 0.0085, 0.8317, 0.579], ["N", 0.0, 0.3402, 0.5794], ["Ga", 0.167, 0.6651, 0.5397], ["Ga", 0.3354, 0.0015, 0.5404], ["Ga", 0.1658, 0.1635, 0.5379], ["Ga", 0.3369, 0.5023, 0.5395], ["Ga", 0.4971, 0.8344, 0.5411], ["Ga", 0.4997, 0.3328, 0.5404], ["Ga", 0.6633, 0.667, 0.5389], ["Ga", 0.8329, 0.9994, 0.5395], ["Ga", 0.6668, 0.1649, 0.5411], ["Ga", 0.833, 0.4977, 0.5383], ["Ga", 0.0037, 0.8357, 0.538], ["Ga", 0.9975, 0.334, 0.5384], ["N", 0.0, 0.5, 0.5257], ["N", 0.1667, 0.8333, 0.5257], ["N", 0.0, 0.0, 0.5257], ["N", 0.1667, 0.3333, 0.5257], ["N", 0.3333, 0.6667, 0.5257], ["N", 0.3333, 0.1667, 0.5257], ["N", 0.5, 0.5, 0.5257], ["N", 0.6667, 0.8333, 0.5257], ["N", 0.5, 0.0, 0.5257], ["N", 0.6667, 0.3333, 0.5257], ["N", 0.8333, 0.6667, 0.5257], ["N", 0.8333, 0.1667, 0.5257], ["Ga", 0.0, 0.5, 0.4842], ["Ga", 0.1667, 0.8333, 0.4842], ["Ga", 0.0, 0.0, 0.4842], ["Ga", 0.1667, 0.3333, 0.4842], ["Ga", 0.3333, 0.6667, 0.4842], ["Ga", 0.3333, 0.1667, 0.4842], ["Ga", 0.5, 0.5, 0.4842], ["Ga", 0.6667, 0.8333, 0.4842], ["Ga", 0.5, 0.0, 0.4842], ["Ga", 0.6667, 0.3333, 0.4842], ["Ga", 0.8333, 0.6667, 0.4842], ["Ga", 0.8333, 0.1667, 0.4842], ["N", 0.1667, 0.6667, 0.4706], ["N", 0.3333, 1.0, 0.4706], ["N", 0.1667, 0.1667, 0.4706], ["N", 0.3333, 0.5, 0.4706], ["N", 0.5, 0.8333, 0.4706], ["N", 0.5, 0.3333, 0.4706], ["N", 0.6667, 0.6667, 0.4706], ["N", 0.8333, 1.0, 0.4706], ["N", 0.6667, 0.1667, 0.4706], ["N", 0.8333, 0.5, 0.4706], ["N", 0.0, 0.8333, 0.4706], ["N", 1.0, 0.3333, 0.4706], ["Ga", 0.1667, 0.6667, 0.4292], ["Ga", 0.3333, 1.0, 0.4292], ["Ga", 0.1667, 0.1667, 0.4292], ["Ga", 0.3333, 0.5, 0.4292], ["Ga", 0.5, 0.8333, 0.4292], ["Ga", 0.5, 0.3333, 0.4292], ["Ga", 0.6667, 0.6667, 0.4292], ["Ga", 0.8333, 1.0, 0.4292], ["Ga", 0.6667, 0.1667, 0.4292], ["Ga", 0.8333, 0.5, 0.4292], ["Ga", 0.0, 0.8333, 0.4292], ["Ga", 1.0, 0.3333, 0.4292], ["N", 0.0, 0.5, 0.4156], ["N", 0.1667, 0.8333, 0.4156], ["N", 0.0, 0.0, 0.4156], ["N", 0.1667, 0.3333, 0.4156], ["N", 0.3333, 0.6667, 0.4156], ["N", 0.3333, 0.1667, 0.4156], ["N", 0.5, 0.5, 0.4156], ["N", 0.6667, 0.8333, 0.4156], ["N", 0.5, 0.0, 0.4156], ["N", 0.6667, 0.3333, 0.4156], ["N", 0.8333, 0.6667, 0.4156], ["N", 0.8333, 0.1667, 0.4156], ["Ga", 0.0, 0.5, 0.3742], ["Ga", 0.1667, 0.8333, 0.3742], ["Ga", 0.0, 0.0, 0.3742], ["Ga", 0.1667, 0.3333, 0.3742], ["Ga", 0.3333, 0.6667, 0.3742], ["Ga", 0.3333, 0.1667, 0.3742], ["Ga", 0.5, 0.5, 0.3742], ["Ga", 0.6667, 0.8333, 0.3742], ["Ga", 0.5, 0.0, 0.3742], ["Ga", 0.6667, 0.3333, 0.3742], ["Ga", 0.8333, 0.6667, 0.3742], ["Ga", 0.8333, 0.1667, 0.3742], ["N", 0.1667, 0.6667, 0.3606], ["N", 0.3333, 1.0, 0.3606], ["N", 0.1667, 0.1667, 0.3606], ["N", 0.3333, 0.5, 0.3606], ["N", 0.5, 0.8333, 0.3606], ["N", 0.5, 0.3333, 0.3606], ["N", 0.6667, 0.6667, 0.3606], ["N", 0.8333, 1.0, 0.3606], ["N", 0.6667, 0.1667, 0.3606], ["N", 0.8333, 0.5, 0.3606], ["N", 0.0, 0.8333, 0.3606], ["N", 1.0, 0.3333, 0.3606], ["H", 0.3333, 1.0, 0.339], ["H", 0.1667, 0.1667, 0.339], ["H", 0.3333, 0.5, 0.339], ["H", 0.5, 0.8333, 0.339], ["H", 0.6667, 0.6667, 0.339], ["H", 0.6667, 0.1667, 0.339], ["H", 0.8333, 0.5, 0.339], ["H", 0.0, 0.8333, 0.339], ["H", 1.0, 0.3333, 0.339], ["Ga", 0.0055, 0.5053, 0.9983], ["Ga", 0.165, 0.8386, 0.0002], ["Ga", 0.9979, 0.0006, 0.0016], ["Ga", 0.1616, 0.3305, 0.0007], ["Ga", 0.3345, 0.6678, 0.008], ["Ga", 0.3327, 0.1699, 0.9979], ["Ga", 0.5074, 0.5048, 0.9997], ["Ga", 0.6664, 0.8341, 0.0002], ["Ga", 0.4996, 0.003, 0.9986], ["Ga", 0.6694, 0.3351, 0.9977], ["Ga", 0.8354, 0.6673, 0.9998], ["Ga", 0.8328, 0.1667, 0.9992], ["N", 0.169, 0.6723, 0.0142], ["N", 0.3344, 0.0049, 0.0129], ["N", 0.1677, 0.1678, 0.014], ["N", 0.3323, 0.4978, 0.013], ["N", 0.5003, 0.8366, 0.0141], ["N", 0.5012, 0.3343, 0.0125], ["N", 0.6692, 0.6698, 0.0143], ["N", 0.832, 0.0016, 0.0141], ["N", 0.6681, 0.1676, 0.0127], ["N", 0.8365, 0.5002, 0.013], ["N", 0.9989, 0.8356, 0.0142], ["N", 0.9984, 0.3353, 0.0132], ["Ga", 0.1645, 0.6673, 0.0557], ["Ga", 0.3338, 0.0014, 0.0542], ["Ga", 0.1676, 0.1663, 0.0549], ["Ga", 0.3334, 0.4975, 0.0555], ["Ga", 0.5024, 0.8364, 0.0557], ["Ga", 0.5004, 0.3326, 0.054], ["Ga", 0.6676, 0.6672, 0.0549], ["Ga", 0.8333, 0.0006, 0.055], ["Ga", 0.6673, 0.1675, 0.0541], ["Ga", 0.8331, 0.4994, 0.0541], ["Ga", 0.9992, 0.8333, 0.0551], ["Ga", 0.9989, 0.3335, 0.0545], ["N", 0.0, 0.5, 0.0686], ["N", 0.1667, 0.8333, 0.0686], ["N", 0.0, 0.0, 0.0686], ["N", 0.1667, 0.3333, 0.0686], ["N", 0.3333, 0.6667, 0.0686], ["N", 0.3333, 0.1667, 0.0686], ["N", 0.5, 0.5, 0.0686], ["N", 0.6667, 0.8333, 0.0686], ["N", 0.5, 0.0, 0.0686], ["N", 0.6667, 0.3333, 0.0686], ["N", 0.8333, 0.6667, 0.0686], ["N", 0.8333, 0.1667, 0.0686], ["Ga", 0.0, 0.5, 0.11], ["Ga", 0.1667, 0.8333, 0.11], ["Ga", 0.0, 0.0, 0.11], ["Ga", 0.1667, 0.3333, 0.11], ["Ga", 0.3333, 0.6667, 0.11], ["Ga", 0.3333, 0.1667, 0.11], ["Ga", 0.5, 0.5, 0.11], ["Ga", 0.6667, 0.8333, 0.11], ["Ga", 0.5, 0.0, 0.11], ["Ga", 0.6667, 0.3333, 0.11], ["Ga", 0.8333, 0.6667, 0.11], ["Ga", 0.8333, 0.1667, 0.11], ["N", 0.1667, 0.6667, 0.1236], ["N", 0.3333, 1.0, 0.1236], ["N", 0.1667, 0.1667, 0.1236], ["N", 0.3333, 0.5, 0.1236], ["N", 0.5, 0.8333, 0.1236], ["N", 0.5, 0.3333, 0.1236], ["N", 0.6667, 0.6667, 0.1236], ["N", 0.8333, 1.0, 0.1236], ["N", 0.6667, 0.1667, 0.1236], ["N", 0.8333, 0.5, 0.1236], ["N", 0.0, 0.8333, 0.1236], ["N", 1.0, 0.3333, 0.1236], ["Ga", 0.1667, 0.6667, 0.165], ["Ga", 0.3333, 1.0, 0.165], ["Ga", 0.1667, 0.1667, 0.165], ["Ga", 0.3333, 0.5, 0.165], ["Ga", 0.5, 0.8333, 0.165], ["Ga", 0.5, 0.3333, 0.165], ["Ga", 0.6667, 0.6667, 0.165], ["Ga", 0.8333, 1.0, 0.165], ["Ga", 0.6667, 0.1667, 0.165], ["Ga", 0.8333, 0.5, 0.165], ["Ga", 0.0, 0.8333, 0.165], ["Ga", 1.0, 0.3333, 0.165], ["N", 0.0, 0.5, 0.1786], ["N", 0.1667, 0.8333, 0.1786], ["N", 0.0, 0.0, 0.1786], ["N", 0.1667, 0.3333, 0.1786], ["N", 0.3333, 0.6667, 0.1786], ["N", 0.3333, 0.1667, 0.1786], ["N", 0.5, 0.5, 0.1786], ["N", 0.6667, 0.8333, 0.1786], ["N", 0.5, 0.0, 0.1786], ["N", 0.6667, 0.3333, 0.1786], ["N", 0.8333, 0.6667, 0.1786], ["N", 0.8333, 0.1667, 0.1786], ["Ga", 0.0, 0.5, 0.22], ["Ga", 0.1667, 0.8333, 0.22], ["Ga", 0.0, 0.0, 0.22], ["Ga", 0.1667, 0.3333, 0.22], ["Ga", 0.3333, 0.6667, 0.22], ["Ga", 0.3333, 0.1667, 0.22], ["Ga", 0.5, 0.5, 0.22], ["Ga", 0.6667, 0.8333, 0.22], ["Ga", 0.5, 0.0, 0.22], ["Ga", 0.6667, 0.3333, 0.22], ["Ga", 0.8333, 0.6667, 0.22], ["Ga", 0.8333, 0.1667, 0.22], ["N", 0.1667, 0.6667, 0.2336], ["N", 0.3333, 1.0, 0.2336], ["N", 0.1667, 0.1667, 0.2336], ["N", 0.3333, 0.5, 0.2336], ["N", 0.5, 0.8333, 0.2336], ["N", 0.5, 0.3333, 0.2336], ["N", 0.6667, 0.6667, 0.2336], ["N", 0.8333, 1.0, 0.2336], ["N", 0.6667, 0.1667, 0.2336], ["N", 0.8333, 0.5, 0.2336], ["N", 0.0, 0.8333, 0.2336], ["N", 1.0, 0.3333, 0.2336], ["H", 0.3333, 1.0, 0.2552], ["H", 0.1667, 0.1667, 0.2552], ["H", 0.3333, 0.5, 0.2552], ["H", 0.5, 0.8333, 0.2552], ["H", 0.6667, 0.6667, 0.2552], ["H", 0.6667, 0.1667, 0.2552], ["H", 0.8333, 0.5, 0.2552], ["H", 0.0, 0.8333, 0.2552], ["H", 1.0, 0.3333, 0.2552], ["N", 0.2734, 0.1814, 0.633], ["Y", 0.8301, 0.9682, 0.658], ["O", 0.8531, 0.3381, 0.9057], ["O", 0.1068, 0.3465, 0.7473], ["O", 0.3724, 0.2532, 0.7853], ["O", 0.5612, 0.9554, 0.8431], ["O", 0.6095, 0.9352, 0.7918], ["O", 0.7447, 0.7509, 0.6775], ["O", 0.5201, 0.8211, 0.7356], ["O", 0.3033, 0.9581, 0.9148], ["O", 0.0181, 0.747, 0.6793], ["O", 0.5136, 0.5992, 0.9046], ["O", 0.259, 0.6407, 0.7391], ["Y", 0.6476, 0.9813, 0.9313], ["Y", 0.9655, 0.7239, 0.8711], ["Y", 0.074, 0.2252, 0.829], ["O", 0.2403, 0.4491, 0.8169], ["O", 0.299, 0.5946, 0.636], ["Y", 0.8723, 0.7371, 0.7138], ["O", 0.9932, 0.6838, 0.8202], ["O", 0.1046, 0.055, 0.8155], ["Y", 0.2226, 0.7294, 0.9346], ["O", 0.6737, 0.3675, 0.8561], ["O", 0.7636, 0.0904, 0.6864], ["Y", 0.5055, 0.2586, 0.8243], ["Y", 0.2139, 0.9194, 0.8173], ["Y", 0.6962, 0.3375, 0.7265], ["Y", 0.6069, 0.4944, 0.8764], ["Y", 0.5078, 0.03, 0.6863], ["O", 0.37, 0.0749, 0.8477], ["O", 0.874, 0.9948, 0.7359], ["Y", 0.6932, 0.0242, 0.7497], ["Si", 0.9282, 0.0151, 0.8924], ["O", 0.0578, 0.6236, 0.9047], ["Si", 0.5657, 0.0289, 0.8122], ["O", 0.6381, 0.2555, 0.6842], ["O", 0.5438, 0.0965, 0.7331], ["Y", 0.1048, 0.6789, 0.7651], ["O", 0.8938, 0.0496, 0.8604], ["Y", 0.4824, 0.2807, 0.6558], ["N", 0.9306, 0.1853, 0.6322], ["Y", 0.0084, 0.0057, 0.7736], ["O", 0.8539, 0.1525, 0.9593], ["Si", 0.0006, 0.1629, 0.9481], ["O", 0.5023, 0.666, 0.8232], ["O", 0.5033, 0.3476, 0.7394], ["Y", 0.4252, 0.7087, 0.7821], ["Y", 0.3932, 0.9325, 0.8748], ["O", 0.6749, 0.3296, 0.9591], ["Y", 0.1308, 0.583, 0.8297], ["N", 0.2622, 0.7405, 0.798], ["Y", 0.7541, 0.2316, 0.8649], ["Y", 0.964, 0.2003, 0.7135], ["O", 0.0117, 0.4644, 0.7856], ["Y", 0.8077, 0.6486, 0.8007], ["O", 0.5041, 0.0038, 0.9602], ["O", 0.6524, 0.8342, 0.9622], ["O", 0.0002, 0.0239, 0.9622], ["O", 0.0466, 0.3804, 0.6796], ["Si", 0.9758, 0.3229, 0.7685], ["O", 0.0453, 0.5395, 0.9608], ["O", 0.3086, 0.3182, 0.6879], ["O", 0.963, 0.1935, 0.7894], ["Y", 0.795, 0.5908, 0.6546], ["Y", 0.8604, 0.4996, 0.9344], ["O", 0.441, 0.0438, 0.7958], ["Si", 0.3752, 0.5238, 0.8382], ["O", 0.4119, 0.598, 0.7022], ["O", 0.6306, 0.4421, 0.7902], ["N", 0.5521, 0.5089, 0.6381], ["O", 0.7907, 0.6094, 0.9043], ["O", 0.642, 0.8465, 0.6332], ["Y", 0.3592, 0.0932, 0.7524], ["O", 0.0717, 0.0961, 0.6819], ["O", 0.4503, 0.5188, 0.7668], ["Y", 0.3109, 0.4167, 0.7309], ["O", 0.7644, 0.6956, 0.8481], ["Y", 0.148, 0.9918, 0.9327], ["O", 0.8337, 0.6616, 0.9616], ["O", 0.1527, 0.843, 0.962], ["O", 0.4338, 0.7914, 0.9076], ["O", 0.5036, 0.0614, 0.6382], ["Y", 0.1538, 0.955, 0.6545], ["Si", 0.2276, 0.1529, 0.6993], ["Y", 0.7129, 0.8554, 0.8333], ["O", 0.8169, 0.8483, 0.7952], ["O", 0.9713, 0.5145, 0.6346], ["O", 0.3554, 0.7908, 0.6896], ["O", 0.7725, 0.5256, 0.6974], ["Si", 0.3861, 0.7181, 0.7166], ["O", 0.1955, 0.8108, 0.6316], ["Si", 0.4932, 0.3992, 0.7717], ["O", 0.9917, 0.3535, 0.8536], ["Y", 0.3519, 0.3854, 0.9346], ["O", 0.1853, 0.7862, 0.8569], ["O", 0.4331, 0.416, 0.8443], ["Y", 0.0644, 0.4131, 0.8966], ["Y", 0.1512, 0.6422, 0.6622], ["O", 0.5951, 0.0939, 0.8992], ["O", 0.6959, 0.3646, 0.6331], ["O", 0.6796, 0.1908, 0.8179], ["Y", 0.1565, 0.2978, 0.6517], ["O", 0.7786, 0.9111, 0.9081], ["N", 0.307, 0.5685, 0.8667], ["Y", 0.5029, 0.1755, 0.9309], ["O", 0.3232, 0.1777, 0.958], ["O", 0.1385, 0.3021, 0.9615], ["Si", 0.3874, 0.631, 0.898], ["O", 0.5125, 0.5232, 0.9615], ["Y", 0.6986, 0.7007, 0.9354], ["Y", 0.5181, 0.6611, 0.6598], ["O", 0.1588, 0.9169, 0.7674], ["N", 0.8414, 0.2619, 0.7446], ["O", 0.8929, 0.6649, 0.7551], ["N", 0.0305, 0.1663, 0.9127], ["O", 0.2681, 0.5386, 0.9227], ["O", 0.1967, 0.1634, 0.7327], ["N", 0.3153, 0.0712, 0.6914], ["Y", 0.8302, 0.29, 0.6575], ["O", 0.9595, 0.9116, 0.6306], ["O", 0.0136, 0.9269, 0.8922], ["O", 0.4691, 0.3261, 0.9082]]}, "definitions": "The barrier for holes is the channel's valence edge less the insulator's, and that for electrons is the insulator's conduction edge less the channel's. By our own rule, the glass's valence edge passes over one filled level for every 20 anions, which in oxides usually puts it 0.2 to 0.7 eV under the highest, and with nitrogen can put it further. Its conduction edge passes over up to as many empty levels that are spread over fewer than ten atoms.", "run_times": ["r²SCAN and HSE06 on the channel's crystal (4 atoms): 11 s on 16 vCPUs (Intel Xeon).", "melt, quench and vibrations of the glass with PET-MAD, 6 runs (101 atoms): 1,606 to 2,241 s each on 4 vCPUs (AMD EPYC).", "r²SCAN relaxation of the glass in the DFT code, 6 runs (101 atoms): 169 to 1,424 s each on 16 vCPUs (Intel Xeon).", "levels of the glass in the DFT code, once with HSE06 and twice with dielectric-dependent PBE0, 6 runs (101 atoms): 273 to 439 s each on 16 vCPUs (Intel Xeon).", "melt and quench of the insulator on the channel with PET-MAD, 10 runs (290 atoms): 866 to 1,976 s each on 16 vCPUs (AMD EPYC, Intel Xeon).", "r²SCAN relaxation of the stack in the DFT code, 10 runs (380 atoms): 335 to 1,634 s each on 16 vCPUs (Intel Xeon)."]}